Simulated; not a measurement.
{"formula": "Ti20Al3Si9", "space_group": "Pm", "property": "relaxed structure and formation energy", "method": {"name": "r²SCAN", "program": "dft", "known_error": "On alloys and other crystals with few anions or none in our tests, it missed measured formation enthalpies by 0.05 eV per atom and volumes by 1.5% on average. Its competing phases and elements may have used any of our builds. Put on one zero, their energies agreed within 0.13 meV per atom in nine of ten, but about one magnetic run in fifty ended in another state."}, "notes": ["A learned potential took the relaxation's first steps, and DFT finished it. No distortion of lower symmetry was looked for, except any that an order of spins or orbitals brings, so the crystal may be unstable against one.", "The hull is built from a list of measured and predicted phases of these elements, in the same method. Most of those were relaxed by a learned potential and then loosely by DFT, which in a few left the potential's cell as it was.", "In our tests the cohesive energies of 22 transition metals missed by 0.4 eV per atom on average, and a compound carries its elements' errors in proportion.", "The states at the Fermi level are averaged over about 0.1 eV.", "A label such as Ti1 counts that element's sites, in the structure's order.", "The formation energy is relative to ω-Ti (lower in r²SCAN than its usual form), fcc Al and diamond Si.", "Our list of phases has no other structure of this formula, so none was compared.", "The relaxed crystal is itself among the listed phases, one from the Materials Project."], "caution": "Some of these results are doubtful; see the notes after them.", "values": {"formation_energy_eV_per_atom": -0.673, "energy_above_hull_meV_per_atom": 21, "cohesive_energy_eV_per_atom": 5.25, "band_gap_eV": 0.0, "states_at_fermi_level_per_eV_per_atom": 0.53, "unenhanced_sommerfeld_coefficient_mJ_per_K2_per_mol_of_atoms": 1.25, "density_g_per_cm3": 4.26, "volume_Å3_per_atom": 15.73, "magnetic_order": "antiferromagnetic", "kind_of_order_is_decided_in_this_method": true, "net_moment_μB_per_formula_unit": 0.0, "dimensions_of_bonding": 3, "is_polar": true, "nearest_neighbours_Å": {"Ti–Ti": 2.52, "Ti–Si": 2.54, "Ti–Al": 2.61}, "neighbours": {"Ti1 and Ti3": "3 Si at 2.54 to 2.83 Å, 2 Al at 2.62 to 2.72 Å and 10 Ti at 3.14 to 3.26 Å", "Ti2, Ti4 and Ti6": "4 Si at 2.55 to 2.82 Å, 1 Al at 2.62 to 2.71 Å and 10 Ti at 3.08 to 3.29 Å", "Ti5": "2 Al at 2.61 and 2.62 Å, 3 Si (1 at 2.69 and 2 at 2.77 Å) and 10 Ti at 3.12 to 3.29 Å", "Ti7, Ti9 and Ti10": "3 Si at 2.55 to 2.72 Å, 2 Al at 2.82 to 2.83 Å and 10 Ti at 3.17 to 3.23 Å", "Ti8, Ti11 and Ti12": "5 Si at 2.58 to 2.78 Å and 10 Ti at 3.08 to 3.27 Å", "Ti13 and Ti16": "8 Ti (2 at 2.55 to 2.61 and 6 at 3.08 to 3.21 Å), 5 Si at 2.62 to 2.66 Å and 1 Al at 2.68 Å", "Ti14 and Ti15": "8 Ti (2 at 2.52 to 2.63 and 6 at 3.08 to 3.26 Å), 4 Si at 2.62 to 2.67 Å and 2 Al at 2.67 to 2.68 Å", "Al1, Al2 and Al3": "9 Ti at 2.61 to 2.83 Å and 2 Si at 3.01 to 3.02 Å", "Si1, Si2, Si3, Si4, Si7 and Si8": "9 Ti at 2.54 to 2.78 Å", "Si5, Si6 and Si9": "9 Ti at 2.58 to 2.83 Å and 2 Al at 3.01 to 3.02 Å"}, "shortest_distances_of_other_pairs_Å": {"Si–Si": 3.05, "Al–Al": 3.98}, "lowest_mixture_of_other_formulas": [{"formula": "Ti5Si3", "space_group": "P6_3/mcm", "share_of_atoms": 0.75, "formation_energy_eV_per_atom": -0.802, "structure_is_from": "the Materials Project"}, {"formula": "Ti3Al", "space_group": "P6_3/mmc", "share_of_atoms": 0.125, "formation_energy_eV_per_atom": -0.296, "structure_is_from": "the Materials Project"}, {"formula": "TiAl", "space_group": "P4/mmm", "share_of_atoms": 0.125, "formation_energy_eV_per_atom": -0.444, "structure_is_from": "the Materials Project"}], "energy_above_that_mixture_meV_per_atom": 21}, "structure": {"cell": {"a": 7.498, "b": 5.159, "c": 13.017, "beta": 89.97}, "sites": [["Ti", "1a", 0, 0, 0], ["Ti", "1a", 0.0048, 0, 0.2482], ["Ti", "1a", 0.1407, 0, 0.6188], ["Ti", "1a", 0.5048, 0, 0.4942], ["Ti", "1a", 0.5074, 0, 0.7472], ["Ti", "1a", 0.6391, 0, 0.1222], ["Ti", "1b", 0.1249, 0.5, 0.1214], ["Ti", "1b", 0.2555, 0.5, 0.4949], ["Ti", "1b", 0.2577, 0.5, 0.7431], ["Ti", "1b", 0.6249, 0.5, 0.6212], ["Ti", "1b", 0.7568, 0.5, 0.2475], ["Ti", "1b", 0.7555, 0.5, 0.9961], ["Ti", "2c", 0.3851, 0.2525, 0.2912], ["Ti", "2c", 0.3872, 0.2551, 0.9549], ["Ti", "2c", 0.8771, 0.2553, 0.7907], ["Ti", "2c", 0.8845, 0.2527, 0.4515], ["Al", "1a", 0.1827, 0, 0.8194], ["Al", "1a", 0.2772, 0, 0.1223], ["Al", "1a", 0.7789, 0, 0.6206], ["Si", "1a", 0.1862, 0, 0.4248], ["Si", "1a", 0.6865, 0, 0.3171], ["Si", "1a", 0.6858, 0, 0.9268], ["Si", "1b", 0.0795, 0.5, 0.3155], ["Si", "1b", 0.08, 0.5, 0.9251], ["Si", "1b", 0.4875, 0.5, 0.123], ["Si", "1b", 0.5742, 0.5, 0.8152], ["Si", "1b", 0.5789, 0.5, 0.4273], ["Si", "1b", 0.9861, 0.5, 0.6212]], "relaxed_in": "r²SCAN", "before_relaxation": {"source": "a calculated one from the Materials Project", "space_group": "Pm", "cell": {"a": 7.552, "b": 5.17, "c": 13.051, "beta": 90.05}, "sites": [["Ti", "1a", 0, 0, 0], ["Ti", "1a", 0.0039, 0, 0.2476], ["Ti", "1a", 0.1409, 0, 0.6183], ["Ti", "1a", 0.5046, 0, 0.4946], ["Ti", "1a", 0.5085, 0, 0.7467], ["Ti", "1a", 0.6403, 0, 0.1222], ["Ti", "1b", 0.1289, 0.5, 0.1218], ["Ti", "1b", 0.2587, 0.5, 0.4959], ["Ti", "1b", 0.2613, 0.5, 0.7437], ["Ti", "1b", 0.629, 0.5, 0.6214], ["Ti", "1b", 0.7594, 0.5, 0.2473], ["Ti", "1b", 0.7588, 0.5, 0.9966], ["Ti", "2c", 0.3867, 0.2519, 0.2914], ["Ti", "2c", 0.3902, 0.2538, 0.9551], ["Ti", "2c", 0.8801, 0.2536, 0.7913], ["Ti", "2c", 0.8866, 0.2519, 0.4516], ["Al", "1a", 0.1856, 0, 0.8195], ["Al", "1a", 0.2764, 0, 0.1222], ["Al", "1a", 0.7784, 0, 0.6207], ["Si", "1a", 0.1877, 0, 0.4242], ["Si", "1a", 0.6872, 0, 0.3176], ["Si", "1a", 0.6871, 0, 0.9263], ["Si", "1b", 0.0822, 0.5, 0.3164], ["Si", "1b", 0.0837, 0.5, 0.9252], ["Si", "1b", 0.491, 0.5, 0.1231], ["Si", "1b", 0.5782, 0.5, 0.816], ["Si", "1b", 0.5816, 0.5, 0.4271], ["Si", "1b", 0.9908, 0.5, 0.6219]]}}, "notes_on_the_results": {"notes": ["DFT often gives a metal weak moments that the real one lacks, so this one's may not be real."]}, "run_times": {"relaxation_and_ground_state": ["The learned potential PET-MAD, first guess at the structure, which DFT may not use (32 atoms): 10 s on 4 vCPUs (Intel Xeon).", "r²SCAN single point, 34 runs: from 84 s (32 atoms, 60 k-points, light settings) to 18 min (64 atoms, 36 k-points, spin-polarised, light settings) on 4 vCPUs, summing to 3.8 h.", "r²SCAN single point, 6 runs (spin-polarised): from 1.9 min to 3.4 min (both of those: 64 atoms, 45 k-points, light settings) on 16 vCPUs, summing to 16 min.", "r²SCAN single point, 7 runs (spin-polarised): from 8 s to 13 s (both of those: 64 atoms, 45 k-points, light settings) on one H100 GPU, summing to 67 s.", "r²SCAN relaxation, 7 runs (spin-polarised): from 1.8 min (32 atoms, 192 k-points, 4 steps) to 11 min (64 atoms, 96 k-points, 4 steps) on 16 vCPUs, summing to 32 min.", "r²SCAN relaxation (32 atoms, 80 k-points, 5 steps): 2.6 min on 4 vCPUs (Intel Xeon 6975P-C).", "r²SCAN relaxation, 3 runs (32 atoms, spin-polarised): from 7 s (80 k-points, 4 steps) to 9 s (192 k-points, 3 steps) on one H100 GPU, summing to 23 s.", "r²SCAN single point with band energies (64 atoms, 96 k-points, bands at 85 k-points, spin-polarised): 17 s on one H100 GPU.", "Together these used 28 vCPU-hours and 1.8 min of an H100."]}}